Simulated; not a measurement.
{"formula": "PuZrN2Te", "space_group": "P2_1/m", "property": "plasma frequency and Fermi velocity", "method": {"name": "r²SCAN", "program": "The DFT code and BoltzTraP2 26.3.1", "known_error": "In our tests on 28 metals, its plasma frequencies missed the measured ones by 13% in the median and were mostly too high, most of all in the magnets Fe and FeSn, at 1.7 and 2.6 times the measured."}, "notes": ["BoltzTraP2 interpolated the bands from 5968 irreducible k-points. The sums over the Fermi surface are at 300 K, without spin–orbit coupling. The plasma frequency is Drude's, unscreened. All electrons are taken to have one mean free path λ, which isn't calculated. Correlations that make electrons heavier are left out.", "In reality an actinide's 5f bands are much changed by spin–orbit coupling and by correlation, which are left out, so these figures are only a rough guide wherever those bands reach the Fermi level.", "These are the figures of the magnetic order that is given, and can change much with that order.", "The remaining notes are on the crystal's structure and ground state.", "A partly filled 5f shell has several states in r²SCAN, and a calculation can end in one that is up to 0.1 eV per atom above the lowest, with another gap and another ranking of the magnetic orders. In our tests, r²SCAN's volumes for metals with moments on plutonium ran from 6% too small to 10% too large.", "The ground state's moments on plutonium are the spins alone, without the orbital moments that spin–orbit coupling brings. The real moments on plutonium, and their order, may be quite different, and in many such metals they vanish.", "DFT can miss strong correlation in the 5f bands of plutonium, so the real states at the Fermi level may be quite different.", "r²SCAN can give a metal moments that are too large, or that the real one lacks, and can choose the wrong order."], "caution": "Some of these results are doubtful; see the notes after them.", "structure": {"cell": {"a": 6.728, "b": 4.02, "c": 7.614, "beta": 108.07}, "sites": [["Pu", "2e", 0.1747, 0.25, 0.425], ["Zr", "2e", 0.1388, 0.25, 0.9104], ["N", "2e", 0.9755, 0.25, 0.6203], ["N", "2e", 0.9918, 0.25, 0.118], ["Te", "2e", 0.5448, 0.25, 0.2364]], "relaxed_in": "r²SCAN", "starting_structure": "a calculated one from the Alexandria database"}, "values": {"plasma_frequency_eV": 0.44, "rms_fermi_velocity_1e5_m_per_s": 1.37, "resistivity_times_mean_free_path_1e-16_ohm_m2": 393, "lowest_plasma_frequency_eV": 0.18, "highest_plasma_frequency_eV": 0.6, "resistivity_times_mean_free_path_along_best_axis_1e-16_ohm_m2": 218, "resistivity_times_mean_free_path_along_worst_axis_1e-16_ohm_m2": null, "spin_polarisation_of_current_percent": 100}, "ground_state": {"method": "r²SCAN", "program": "dft", "energy_above_hull_meV_per_atom": 14, "magnetic_order": "ferromagnetic"}, "notes_on_the_results": {"notes": ["The plasma frequency is 0.60 eV along b, 0.43 at 2° from [101] and 0.18 at 6° from [10−1], with a root mean square of 0.44.", "The resistivity times λ is 218 × 10⁻¹⁶ Ω m² along b, 409 along [101] and 1700 at 7° from [10−1], with a harmonic mean of 393. A product of over 999 isn't given as a value, since it is only rough, and the k-mesh's noise can make it far too low.", "The mean plasma frequency is 0.44 eV for the majority spin and 0.01 eV for the minority spin, which add in squares. In these sums the two spins have 0.08 and 0.00 states per eV and atom. With one relaxation time, the current's spin polarisation is 100%, in favour of the majority spin.", "A plasma frequency under 0.2 eV may be mostly the k-mesh's noise.", "In this method it has few carriers, whose number rests on a slight overlap of the bands, so these figures are only rough.", "The remaining notes are on the crystal's structure and ground state.", "The ground state's bands, in r²SCAN, touch or overlap only slightly, and that functional can close a real gap.", "Spin–orbit coupling takes the ground state's density of states at the Fermi level from 0.10 to 0.14 per eV per atom."]}, "run_times": {"this_property": ["r²SCAN single point with band energies, 22 runs (10 atoms, 576 k-points, spin-polarised): from 70 s to 8.6 min (both of those: bands at 320 k-points) on 16 vCPUs, summing to 46 min.", "BoltzTraP2, band interpolation and Boltzmann transport, 4 runs (10 atoms, 8 bands): from 4 s (109 irreducible k-points) to 34 s (2,138 irreducible k-points) on 4 vCPUs (AMD EPYC), summing to 50 s.", "BoltzTraP2, band interpolation and Boltzmann transport (10 atoms, 8 bands, 5,968 irreducible k-points): 78 s on 32 vCPUs (AMD EPYC).", "Together these used 13 vCPU-hours."]}}